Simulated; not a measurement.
{"material": "amorphous Si₀.₆Nb₀.₄O₂.₂ on GaN", "family": "amorphous insulators on GaN and silicon carbide", "design": {"channel": "GaN", "host": "Si", "guest": "Nb", "share": 0.4, "nitrogen": 0}, "what": "one periodic stack of amorphous Si₀.₆Nb₀.₄O₂.₂ and GaN(0001), with two interfaces", "formula": "Ga120Nb14H18N120O86Si21", "method": "Quenched from the melt with the learned potential PET-MAD, and partly relaxed in r²SCAN with the channel's inner planes held. The barriers use this stack's line-up, HSE06 edges for the channel, and dielectric-dependent PBE0 edges for the vibrating glass. The channel is two mirrored halves, whose backs are capped with hydrogen and face each other across a gap.", "check_against_measurements": {"summary": "Barriers for holes were compared with 18 photoemission values from three groups, mostly of simple oxides on GaN. A change of insulator within one group's values was 0.63 eV off, against 1.03 eV for predicting no change, but among the metal oxides alone it was hardly better than predicting no change. Barriers for electrons failed the same check (1.6 eV off, no better than no change), and oxynitrides, the interface's own dipole and the other properties are unchecked.", "properties": {"barrier for holes": {"bar": "missed, with an error in a change of 0.63 eV, where 0.5 was allowed and predicting no change gives 1.03", "least_change_taken_as_resolved": "0.65 eV"}}, "failed": {"barrier for electrons": "an error in a change of 1.63 eV, against a bar of 0.50 and 1.60 for predicting no change"}}, "known_limit": "Against 12 measured cases on GaN and SiC, ten of this method's conduction edges were within about 0.8 eV, as often high as low. MgO's was about 3 eV too low, and that of an oxide of Al and Ti 1.5 eV too high. So a change in the barrier for electrons between insulators was no better than predicting none.", "caveats": ["By our own rule, a cell is partly crystallised if its cations' strongest Bragg peak is over half a perfect crystal's. Glassy ones have 0.15 to 0.4 of it, and some lie between.", "The hybrid's gaps of these glasses can miss those of real films by about 2 eV either way. Silica's is 9.9 eV against a measured 8.9 (Afanas'ev and Stesmans, 2000), and MgO's barriers on GaN are 2.3 eV for holes and 0.1 for electrons, against a measured 1.2 and 2.8 (Supardan and colleagues, 2019)."], "against_photoemission": "This very pair wasn't compared. In the check's SiO₂ on GaN, the barrier for holes is within 0.1 eV of the median of 2 series of measurements (whose values span 1.2 eV). This design may miss by another amount.", "quench_ps": 13.8, "partly_crystallised": false, "strongest_bragg_peak_of_the_cations": 0.253, "barriers_ev": {"electrons": 1.642, "holes": 1.87}, "r2scan_gap_at_one_k_point_ev": 2.374, "largest_force_left_ev_angstrom": 0.197, "structure_from_learned_potential": {"lattice_angstrom": [[9.567, 5.524, 0.0], [-9.567, 5.524, 0.0], [0.0, 0.0, 46.544]], "sites_fractional": [["Ga", 0.0013, 0.5011, 0.605], ["Ga", 0.1625, 0.8351, 0.5999], ["Ga", 0.9957, 0.0006, 0.6022], ["Ga", 0.1592, 0.3312, 0.6009], ["Ga", 0.3289, 0.6644, 0.6037], ["Ga", 0.3268, 0.1696, 0.6042], ["Ga", 0.5003, 0.5024, 0.602], ["Ga", 0.664, 0.8377, 0.6018], ["Ga", 0.4954, 0.0086, 0.6013], ["Ga", 0.6629, 0.3338, 0.6026], ["Ga", 0.8296, 0.6694, 0.6024], ["Ga", 0.8311, 0.1744, 0.6031], ["N", 0.1646, 0.6671, 0.5895], ["N", 0.3264, 0.0042, 0.5882], ["N", 0.1619, 0.1648, 0.5885], ["N", 0.331, 0.4993, 0.5893], ["N", 0.494, 0.8361, 0.5908], ["N", 0.495, 0.3319, 0.5891], ["N", 0.6645, 0.6714, 0.5881], ["N", 0.8308, 0.0064, 0.5894], ["N", 0.6645, 0.1698, 0.5879], ["N", 0.834, 0.5029, 0.5905], ["N", 0.9947, 0.8336, 0.5882], ["N", 0.9973, 0.3376, 0.5882], ["Ga", 0.166, 0.6656, 0.5473], ["Ga", 0.3326, 0.0014, 0.5466], ["Ga", 0.1666, 0.1659, 0.5469], ["Ga", 0.3333, 0.4999, 0.5472], ["Ga", 0.4989, 0.8336, 0.5475], ["Ga", 0.4991, 0.3325, 0.5472], ["Ga", 0.6667, 0.6671, 0.5466], ["Ga", 0.8334, 0.0015, 0.5472], ["Ga", 0.667, 0.1674, 0.5467], ["Ga", 0.834, 0.5003, 0.5478], ["Ga", 0.9988, 0.8332, 0.5466], ["Ga", 0.9992, 0.334, 0.5468], ["N", 0.0, 0.5, 0.5333], ["N", 0.1667, 0.8333, 0.5333], ["N", 0.0, 0.0, 0.5333], ["N", 0.1667, 0.3333, 0.5333], ["N", 0.3333, 0.6667, 0.5333], ["N", 0.3333, 0.1667, 0.5333], ["N", 0.5, 0.5, 0.5333], ["N", 0.6667, 0.8333, 0.5333], ["N", 0.5, 0.0, 0.5333], ["N", 0.6667, 0.3333, 0.5333], ["N", 0.8333, 0.6667, 0.5333], ["N", 0.8333, 0.1667, 0.5333], ["Ga", 0.0, 0.5, 0.4912], ["Ga", 0.1667, 0.8333, 0.4912], ["Ga", 0.0, 0.0, 0.4912], ["Ga", 0.1667, 0.3333, 0.4912], ["Ga", 0.3333, 0.6667, 0.4912], ["Ga", 0.3333, 0.1667, 0.4912], ["Ga", 0.5, 0.5, 0.4912], ["Ga", 0.6667, 0.8333, 0.4912], ["Ga", 0.5, 0.0, 0.4912], ["Ga", 0.6667, 0.3333, 0.4912], ["Ga", 0.8333, 0.6667, 0.4912], ["Ga", 0.8333, 0.1667, 0.4912], ["N", 0.1667, 0.6667, 0.4775], ["N", 0.3333, 1.0, 0.4775], ["N", 0.1667, 0.1667, 0.4775], ["N", 0.3333, 0.5, 0.4775], ["N", 0.5, 0.8333, 0.4775], ["N", 0.5, 0.3333, 0.4775], ["N", 0.6667, 0.6667, 0.4775], ["N", 0.8333, 1.0, 0.4775], ["N", 0.6667, 0.1667, 0.4775], ["N", 0.8333, 0.5, 0.4775], ["N", 0.0, 0.8333, 0.4775], ["N", 1.0, 0.3333, 0.4775], ["Ga", 0.1667, 0.6667, 0.4354], ["Ga", 0.3333, 1.0, 0.4354], ["Ga", 0.1667, 0.1667, 0.4354], ["Ga", 0.3333, 0.5, 0.4354], ["Ga", 0.5, 0.8333, 0.4354], ["Ga", 0.5, 0.3333, 0.4354], ["Ga", 0.6667, 0.6667, 0.4354], ["Ga", 0.8333, 1.0, 0.4354], ["Ga", 0.6667, 0.1667, 0.4354], ["Ga", 0.8333, 0.5, 0.4354], ["Ga", 0.0, 0.8333, 0.4354], ["Ga", 1.0, 0.3333, 0.4354], ["N", 0.0, 0.5, 0.4217], ["N", 0.1667, 0.8333, 0.4217], ["N", 0.0, 0.0, 0.4217], ["N", 0.1667, 0.3333, 0.4217], ["N", 0.3333, 0.6667, 0.4217], ["N", 0.3333, 0.1667, 0.4217], ["N", 0.5, 0.5, 0.4217], ["N", 0.6667, 0.8333, 0.4217], ["N", 0.5, 0.0, 0.4217], ["N", 0.6667, 0.3333, 0.4217], ["N", 0.8333, 0.6667, 0.4217], ["N", 0.8333, 0.1667, 0.4217], ["Ga", 0.0, 0.5, 0.3796], ["Ga", 0.1667, 0.8333, 0.3796], ["Ga", 0.0, 0.0, 0.3796], ["Ga", 0.1667, 0.3333, 0.3796], ["Ga", 0.3333, 0.6667, 0.3796], ["Ga", 0.3333, 0.1667, 0.3796], ["Ga", 0.5, 0.5, 0.3796], ["Ga", 0.6667, 0.8333, 0.3796], ["Ga", 0.5, 0.0, 0.3796], ["Ga", 0.6667, 0.3333, 0.3796], ["Ga", 0.8333, 0.6667, 0.3796], ["Ga", 0.8333, 0.1667, 0.3796], ["N", 0.1667, 0.6667, 0.3659], ["N", 0.3333, 1.0, 0.3659], ["N", 0.1667, 0.1667, 0.3659], ["N", 0.3333, 0.5, 0.3659], ["N", 0.5, 0.8333, 0.3659], ["N", 0.5, 0.3333, 0.3659], ["N", 0.6667, 0.6667, 0.3659], ["N", 0.8333, 1.0, 0.3659], ["N", 0.6667, 0.1667, 0.3659], ["N", 0.8333, 0.5, 0.3659], ["N", 0.0, 0.8333, 0.3659], ["N", 1.0, 0.3333, 0.3659], ["H", 0.3333, 1.0, 0.344], ["H", 0.1667, 0.1667, 0.344], ["H", 0.3333, 0.5, 0.344], ["H", 0.5, 0.8333, 0.344], ["H", 0.6667, 0.6667, 0.344], ["H", 0.6667, 0.1667, 0.344], ["H", 0.8333, 0.5, 0.344], ["H", 0.0, 0.8333, 0.344], ["H", 1.0, 0.3333, 0.344], ["Ga", 0.0028, 0.5033, 0.0003], ["Ga", 0.1626, 0.8345, 0.9991], ["Ga", 0.0051, 0.0087, 0.9999], ["Ga", 0.1736, 0.3425, 0.9997], ["Ga", 0.3413, 0.6704, 0.0012], ["Ga", 0.3368, 0.1705, 0.0008], ["Ga", 0.5016, 0.4978, 0.0029], ["Ga", 0.6771, 0.8383, 0.9965], ["Ga", 0.4937, 0.9962, 0.9969], ["Ga", 0.6661, 0.3322, 0.0007], ["Ga", 0.8385, 0.6721, 0.0059], ["Ga", 0.8406, 0.1717, 0.9997], ["N", 0.1705, 0.6707, 0.0128], ["N", 0.3301, 0.9983, 0.0133], ["N", 0.172, 0.1748, 0.0138], ["N", 0.3372, 0.5019, 0.0154], ["N", 0.5102, 0.8395, 0.0122], ["N", 0.503, 0.3322, 0.0161], ["N", 0.6692, 0.67, 0.0134], ["N", 0.8371, 0.0036, 0.0134], ["N", 0.6669, 0.1627, 0.0121], ["N", 0.8347, 0.5021, 0.0137], ["N", 0.0006, 0.8414, 0.0153], ["N", 0.0058, 0.3402, 0.0141], ["Ga", 0.1675, 0.6675, 0.0553], ["Ga", 0.3334, 0.9997, 0.0552], ["Ga", 0.1678, 0.1683, 0.0556], ["Ga", 0.3328, 0.4995, 0.0565], ["Ga", 0.5026, 0.8354, 0.0547], ["Ga", 0.5001, 0.3325, 0.0568], ["Ga", 0.6659, 0.6679, 0.0561], ["Ga", 0.8336, 0.0001, 0.0552], ["Ga", 0.6662, 0.1647, 0.0548], ["Ga", 0.8332, 0.4988, 0.0564], ["Ga", 0.0017, 0.8361, 0.0568], ["Ga", 0.001, 0.3338, 0.0558], ["N", 0.0, 0.5, 0.0696], ["N", 0.1667, 0.8333, 0.0696], ["N", 0.0, 0.0, 0.0696], ["N", 0.1667, 0.3333, 0.0696], ["N", 0.3333, 0.6667, 0.0696], ["N", 0.3333, 0.1667, 0.0696], ["N", 0.5, 0.5, 0.0696], ["N", 0.6667, 0.8333, 0.0696], ["N", 0.5, 0.0, 0.0696], ["N", 0.6667, 0.3333, 0.0696], ["N", 0.8333, 0.6667, 0.0696], ["N", 0.8333, 0.1667, 0.0696], ["Ga", 0.0, 0.5, 0.1116], ["Ga", 0.1667, 0.8333, 0.1116], ["Ga", 0.0, 0.0, 0.1116], ["Ga", 0.1667, 0.3333, 0.1116], ["Ga", 0.3333, 0.6667, 0.1116], ["Ga", 0.3333, 0.1667, 0.1116], ["Ga", 0.5, 0.5, 0.1116], ["Ga", 0.6667, 0.8333, 0.1116], ["Ga", 0.5, 0.0, 0.1116], ["Ga", 0.6667, 0.3333, 0.1116], ["Ga", 0.8333, 0.6667, 0.1116], ["Ga", 0.8333, 0.1667, 0.1116], ["N", 0.1667, 0.6667, 0.1254], ["N", 0.3333, 1.0, 0.1254], ["N", 0.1667, 0.1667, 0.1254], ["N", 0.3333, 0.5, 0.1254], ["N", 0.5, 0.8333, 0.1254], ["N", 0.5, 0.3333, 0.1254], ["N", 0.6667, 0.6667, 0.1254], ["N", 0.8333, 1.0, 0.1254], ["N", 0.6667, 0.1667, 0.1254], ["N", 0.8333, 0.5, 0.1254], ["N", 0.0, 0.8333, 0.1254], ["N", 1.0, 0.3333, 0.1254], ["Ga", 0.1667, 0.6667, 0.1674], ["Ga", 0.3333, 1.0, 0.1674], ["Ga", 0.1667, 0.1667, 0.1674], ["Ga", 0.3333, 0.5, 0.1674], ["Ga", 0.5, 0.8333, 0.1674], ["Ga", 0.5, 0.3333, 0.1674], ["Ga", 0.6667, 0.6667, 0.1674], ["Ga", 0.8333, 1.0, 0.1674], ["Ga", 0.6667, 0.1667, 0.1674], ["Ga", 0.8333, 0.5, 0.1674], ["Ga", 0.0, 0.8333, 0.1674], ["Ga", 1.0, 0.3333, 0.1674], ["N", 0.0, 0.5, 0.1812], ["N", 0.1667, 0.8333, 0.1812], ["N", 0.0, 0.0, 0.1812], ["N", 0.1667, 0.3333, 0.1812], ["N", 0.3333, 0.6667, 0.1812], ["N", 0.3333, 0.1667, 0.1812], ["N", 0.5, 0.5, 0.1812], ["N", 0.6667, 0.8333, 0.1812], ["N", 0.5, 0.0, 0.1812], ["N", 0.6667, 0.3333, 0.1812], ["N", 0.8333, 0.6667, 0.1812], ["N", 0.8333, 0.1667, 0.1812], ["Ga", 0.0, 0.5, 0.2232], ["Ga", 0.1667, 0.8333, 0.2232], ["Ga", 0.0, 0.0, 0.2232], ["Ga", 0.1667, 0.3333, 0.2232], ["Ga", 0.3333, 0.6667, 0.2232], ["Ga", 0.3333, 0.1667, 0.2232], ["Ga", 0.5, 0.5, 0.2232], ["Ga", 0.6667, 0.8333, 0.2232], ["Ga", 0.5, 0.0, 0.2232], ["Ga", 0.6667, 0.3333, 0.2232], ["Ga", 0.8333, 0.6667, 0.2232], ["Ga", 0.8333, 0.1667, 0.2232], ["N", 0.1667, 0.6667, 0.237], ["N", 0.3333, 1.0, 0.237], ["N", 0.1667, 0.1667, 0.237], ["N", 0.3333, 0.5, 0.237], ["N", 0.5, 0.8333, 0.237], ["N", 0.5, 0.3333, 0.237], ["N", 0.6667, 0.6667, 0.237], ["N", 0.8333, 1.0, 0.237], ["N", 0.6667, 0.1667, 0.237], ["N", 0.8333, 0.5, 0.237], ["N", 0.0, 0.8333, 0.237], ["N", 1.0, 0.3333, 0.237], ["H", 0.3333, 1.0, 0.2589], ["H", 0.1667, 0.1667, 0.2589], ["H", 0.3333, 0.5, 0.2589], ["H", 0.5, 0.8333, 0.2589], ["H", 0.6667, 0.6667, 0.2589], ["H", 0.6667, 0.1667, 0.2589], ["H", 0.8333, 0.5, 0.2589], ["H", 0.0, 0.8333, 0.2589], ["H", 1.0, 0.3333, 0.2589], ["O", 0.5006, 0.1428, 0.9202], ["O", 0.706, 0.6275, 0.9312], ["O", 0.5772, 0.3695, 0.7498], ["Si", 0.9933, 0.6183, 0.8151], ["Nb", 0.6709, 0.9135, 0.7281], ["Si", 0.3869, 0.9738, 0.9278], ["O", 0.8106, 0.498, 0.6817], ["O", 0.4198, 0.0952, 0.7424], ["Si", 0.2126, 0.2571, 0.6613], ["O", 0.1581, 0.8442, 0.6394], ["O", 0.2453, 0.2307, 0.847], ["O", 0.8941, 0.587, 0.7868], ["Nb", 0.1653, 0.5, 0.7923], ["Nb", 0.6553, 0.2867, 0.8899], ["O", 0.1642, 0.7265, 0.8106], ["O", 0.0223, 0.0643, 0.8161], ["O", 0.5347, 0.5136, 0.6403], ["Si", 0.3719, 0.6044, 0.7374], ["O", 0.309, 0.6313, 0.7668], ["O", 0.3601, 0.1761, 0.9618], ["O", 0.0532, 0.0602, 0.9616], ["O", 0.0419, 0.6913, 0.9123], ["O", 0.9714, 0.9676, 0.6415], ["O", 0.6493, 0.2066, 0.7869], ["Si", 0.1729, 0.2747, 0.8726], ["O", 0.9665, 0.2016, 0.7294], ["O", 0.9786, 0.3297, 0.91], ["Nb", 0.0013, 0.5107, 0.9229], ["Nb", 0.8165, 0.8403, 0.6627], ["Nb", 0.1768, 0.8473, 0.6777], ["O", 0.3071, 0.1976, 0.6451], ["O", 0.8149, 0.6832, 0.6423], ["O", 0.6019, 0.3239, 0.8587], ["O", 0.9445, 0.6949, 0.8379], ["O", 0.422, 0.5368, 0.921], ["O", 0.9043, 0.1941, 0.9626], ["Si", 0.5441, 0.5111, 0.933], ["Si", 0.2877, 0.0086, 0.7622], ["Nb", 0.8347, 0.3498, 0.6681], ["O", 0.836, 0.978, 0.6965], ["O", 0.6557, 0.197, 0.6855], ["O", 0.1945, 0.3737, 0.9579], ["Si", 0.6535, 0.798, 0.8687], ["O", 0.1129, 0.1523, 0.687], ["Nb", 0.0302, 0.1794, 0.9379], ["O", 0.4287, 0.498, 0.7452], ["O", 0.3254, 0.6944, 0.8664], ["O", 0.8733, 0.72, 0.7425], ["O", 0.5304, 0.6419, 0.8585], ["O", 0.1948, 0.5632, 0.9225], ["O", 0.6626, 0.3488, 0.6424], ["O", 0.4212, 0.9016, 0.9016], ["O", 0.1904, 0.6964, 0.6853], ["Si", 0.0127, 0.8537, 0.7308], ["O", 0.0543, 0.4416, 0.7565], ["O", 0.4279, 0.9475, 0.9593], ["O", 0.1163, 0.2874, 0.6391], ["Si", 0.7761, 0.7977, 0.9295], ["O", 0.0129, 0.4806, 0.8162], ["O", 0.3393, 0.9589, 0.79], ["O", 0.6498, 0.589, 0.7791], ["O", 0.8815, 0.8125, 0.7933], ["O", 0.8855, 0.0761, 0.9098], ["Si", 0.8955, 0.1967, 0.8879], ["O", 0.2548, 0.5452, 0.7123], ["Si", 0.3618, 0.5796, 0.8541], ["O", 0.3772, 0.9304, 0.8449], ["Si", 0.511, 0.4484, 0.7672], ["Nb", 0.6485, 0.5145, 0.6698], ["O", 0.5325, 0.3694, 0.9182], ["O", 0.7383, 0.8945, 0.7595], ["O", 0.3088, 0.551, 0.8211], ["O", 0.8075, 0.3273, 0.7332], ["O", 0.9955, 0.3893, 0.6951], ["O", 0.167, 0.2233, 0.9055], ["Si", 0.2974, 0.5302, 0.9412], ["Si", 0.9597, 0.346, 0.7307], ["O", 0.3025, 0.6239, 0.6428], ["O", 0.7461, 0.8508, 0.9596], ["O", 0.8005, 0.8506, 0.8519], ["O", 0.8184, 0.4403, 0.9028], ["O", 0.6333, 0.0519, 0.7345], ["Nb", 0.1932, 0.5162, 0.673], ["O", 0.2295, 0.9483, 0.9234], ["O", 0.512, 0.3437, 0.6866], ["O", 0.0693, 0.788, 0.9647], ["O", 0.3756, 0.6514, 0.9642], ["O", 0.6813, 0.8479, 0.6419], ["O", 0.018, 0.001, 0.7342], ["O", 0.0137, 0.4869, 0.6454], ["O", 0.143, 0.3189, 0.7923], ["Si", 0.5043, 0.2581, 0.9452], ["O", 0.4044, 0.3555, 0.793], ["O", 0.0107, 0.8312, 0.6953], ["O", 0.8201, 0.2176, 0.6409], ["O", 0.5881, 0.8982, 0.8619], ["O", 0.6929, 0.6819, 0.6892], ["Nb", 0.9551, 0.8824, 0.8287], ["O", 0.3377, 0.0162, 0.6873], ["Si", 0.8156, 0.6676, 0.775], ["Si", 0.4287, 0.8602, 0.8688], ["Nb", 0.4935, 0.1744, 0.6694], ["O", 0.2661, 0.4421, 0.8725], ["O", 0.2202, 0.0978, 0.7758], ["Nb", 0.2177, 0.2109, 0.8062], ["O", 0.7492, 0.185, 0.8788], ["O", 0.2934, 0.4119, 0.6755], ["O", 0.4813, 0.0682, 0.6374], ["O", 0.6479, 0.3082, 0.962], ["O", 0.4955, 0.7493, 0.7238], ["O", 0.6901, 0.8097, 0.9025], ["O", 0.1607, 0.9503, 0.83], ["Nb", 0.6213, 0.2194, 0.7514], ["Si", 0.0707, 0.8274, 0.9313], ["O", 0.0089, 0.2211, 0.8631], ["Si", 0.2618, 0.8916, 0.82], ["Si", 0.9918, 0.0934, 0.7112], ["O", 0.504, 0.4589, 0.9654], ["O", 0.9708, 0.4913, 0.9611], ["O", 0.16, 0.8776, 0.7436], ["O", 0.9424, 0.8551, 0.9232]]}, "structure_after_r2scan": {"lattice_angstrom": [[9.567, 5.524, 0.0], [-9.567, 5.524, 0.0], [0.0, 0.0, 46.544]], "sites_fractional": [["Ga", 0.9952, 0.4982, 0.6046], ["Ga", 0.1635, 0.8321, 0.6005], ["Ga", 0.9969, 0.9992, 0.6017], ["Ga", 0.1589, 0.3265, 0.6009], ["Ga", 0.3275, 0.6589, 0.6044], ["Ga", 0.3289, 0.1683, 0.602], ["Ga", 0.5009, 0.5004, 0.6022], ["Ga", 0.6641, 0.8359, 0.6016], ["Ga", 0.4962, 0.0047, 0.6018], ["Ga", 0.6636, 0.3329, 0.6031], ["Ga", 0.8298, 0.667, 0.6025], ["Ga", 0.8307, 0.1726, 0.606], ["N", 0.1639, 0.6628, 0.5899], ["N", 0.3278, 0.0011, 0.5882], ["N", 0.1627, 0.1616, 0.5874], ["N", 0.3307, 0.4959, 0.5894], ["N", 0.4929, 0.8319, 0.5908], ["N", 0.4977, 0.332, 0.5886], ["N", 0.6652, 0.6702, 0.5882], ["N", 0.8311, 0.0061, 0.5899], ["N", 0.6662, 0.1684, 0.5889], ["N", 0.8307, 0.5008, 0.5896], ["N", 0.9962, 0.8311, 0.5883], ["N", 0.9957, 0.3343, 0.5892], ["Ga", 0.166, 0.665, 0.5476], ["Ga", 0.3327, 0.0008, 0.5467], ["Ga", 0.1665, 0.1658, 0.5463], ["Ga", 0.3333, 0.4995, 0.5473], ["Ga", 0.4985, 0.8328, 0.5477], ["Ga", 0.5001, 0.333, 0.547], ["Ga", 0.6668, 0.667, 0.5468], ["Ga", 0.8334, 0.0022, 0.5476], ["Ga", 0.6677, 0.1675, 0.5473], ["Ga", 0.8333, 0.5001, 0.5476], ["Ga", 0.9991, 0.8329, 0.5467], ["Ga", 0.9985, 0.3332, 0.5475], ["N", 0.0, 0.5, 0.5333], ["N", 0.1667, 0.8333, 0.5333], ["N", 0.0, 0.0, 0.5333], ["N", 0.1667, 0.3333, 0.5333], ["N", 0.3333, 0.6667, 0.5333], ["N", 0.3333, 0.1667, 0.5333], ["N", 0.5, 0.5, 0.5333], ["N", 0.6667, 0.8333, 0.5333], ["N", 0.5, 0.0, 0.5333], ["N", 0.6667, 0.3333, 0.5333], ["N", 0.8333, 0.6667, 0.5333], ["N", 0.8333, 0.1667, 0.5333], ["Ga", 0.0, 0.5, 0.4912], ["Ga", 0.1667, 0.8333, 0.4912], ["Ga", 0.0, 0.0, 0.4912], ["Ga", 0.1667, 0.3333, 0.4912], ["Ga", 0.3333, 0.6667, 0.4912], ["Ga", 0.3333, 0.1667, 0.4912], ["Ga", 0.5, 0.5, 0.4912], ["Ga", 0.6667, 0.8333, 0.4912], ["Ga", 0.5, 0.0, 0.4912], ["Ga", 0.6667, 0.3333, 0.4912], ["Ga", 0.8333, 0.6667, 0.4912], ["Ga", 0.8333, 0.1667, 0.4912], ["N", 0.1667, 0.6667, 0.4775], ["N", 0.3333, 1.0, 0.4775], ["N", 0.1667, 0.1667, 0.4775], ["N", 0.3333, 0.5, 0.4775], ["N", 0.5, 0.8333, 0.4775], ["N", 0.5, 0.3333, 0.4775], ["N", 0.6667, 0.6667, 0.4775], ["N", 0.8333, 1.0, 0.4775], ["N", 0.6667, 0.1667, 0.4775], ["N", 0.8333, 0.5, 0.4775], ["N", 0.0, 0.8333, 0.4775], ["N", 1.0, 0.3333, 0.4775], ["Ga", 0.1667, 0.6667, 0.4354], ["Ga", 0.3333, 1.0, 0.4354], ["Ga", 0.1667, 0.1667, 0.4354], ["Ga", 0.3333, 0.5, 0.4354], ["Ga", 0.5, 0.8333, 0.4354], ["Ga", 0.5, 0.3333, 0.4354], ["Ga", 0.6667, 0.6667, 0.4354], ["Ga", 0.8333, 1.0, 0.4354], ["Ga", 0.6667, 0.1667, 0.4354], ["Ga", 0.8333, 0.5, 0.4354], ["Ga", 0.0, 0.8333, 0.4354], ["Ga", 1.0, 0.3333, 0.4354], ["N", 0.0, 0.5, 0.4217], ["N", 0.1667, 0.8333, 0.4217], ["N", 0.0, 0.0, 0.4217], ["N", 0.1667, 0.3333, 0.4217], ["N", 0.3333, 0.6667, 0.4217], ["N", 0.3333, 0.1667, 0.4217], ["N", 0.5, 0.5, 0.4217], ["N", 0.6667, 0.8333, 0.4217], ["N", 0.5, 0.0, 0.4217], ["N", 0.6667, 0.3333, 0.4217], ["N", 0.8333, 0.6667, 0.4217], ["N", 0.8333, 0.1667, 0.4217], ["Ga", 0.0, 0.5, 0.3796], ["Ga", 0.1667, 0.8333, 0.3796], ["Ga", 0.0, 0.0, 0.3796], ["Ga", 0.1667, 0.3333, 0.3796], ["Ga", 0.3333, 0.6667, 0.3796], ["Ga", 0.3333, 0.1667, 0.3796], ["Ga", 0.5, 0.5, 0.3796], ["Ga", 0.6667, 0.8333, 0.3796], ["Ga", 0.5, 0.0, 0.3796], ["Ga", 0.6667, 0.3333, 0.3796], ["Ga", 0.8333, 0.6667, 0.3796], ["Ga", 0.8333, 0.1667, 0.3796], ["N", 0.1667, 0.6667, 0.3659], ["N", 0.3333, 1.0, 0.3659], ["N", 0.1667, 0.1667, 0.3659], ["N", 0.3333, 0.5, 0.3659], ["N", 0.5, 0.8333, 0.3659], ["N", 0.5, 0.3333, 0.3659], ["N", 0.6667, 0.6667, 0.3659], ["N", 0.8333, 1.0, 0.3659], ["N", 0.6667, 0.1667, 0.3659], ["N", 0.8333, 0.5, 0.3659], ["N", 0.0, 0.8333, 0.3659], ["N", 1.0, 0.3333, 0.3659], ["H", 0.3333, 1.0, 0.344], ["H", 0.1667, 0.1667, 0.344], ["H", 0.3333, 0.5, 0.344], ["H", 0.5, 0.8333, 0.344], ["H", 0.6667, 0.6667, 0.344], ["H", 0.6667, 0.1667, 0.344], ["H", 0.8333, 0.5, 0.344], ["H", 0.0, 0.8333, 0.344], ["H", 1.0, 0.3333, 0.344], ["Ga", 0.0023, 0.5014, 0.9999], ["Ga", 0.1627, 0.832, 0.9992], ["Ga", 0.005, 0.0069, 1.0], ["Ga", 0.1735, 0.3407, 0.9993], ["Ga", 0.3403, 0.668, 0.0009], ["Ga", 0.3365, 0.1684, 0.0004], ["Ga", 0.5015, 0.4959, 0.0032], ["Ga", 0.6778, 0.8352, 0.997], ["Ga", 0.4942, 0.994, 0.9972], ["Ga", 0.6647, 0.3292, 0.0002], ["Ga", 0.8387, 0.6711, 0.005], ["Ga", 0.8404, 0.1697, 0.9993], ["N", 0.1699, 0.6683, 0.0129], ["N", 0.3305, 0.9967, 0.0132], ["N", 0.1724, 0.1739, 0.0136], ["N", 0.3367, 0.5002, 0.0153], ["N", 0.5098, 0.8363, 0.0121], ["N", 0.5026, 0.3296, 0.016], ["N", 0.6694, 0.6675, 0.0138], ["N", 0.837, 0.0018, 0.0135], ["N", 0.6672, 0.1611, 0.0122], ["N", 0.8338, 0.5001, 0.0132], ["N", 0.0011, 0.8397, 0.0151], ["N", 0.0057, 0.3383, 0.0139], ["Ga", 0.1673, 0.667, 0.0553], ["Ga", 0.3333, 0.9996, 0.0552], ["Ga", 0.168, 0.1685, 0.0555], ["Ga", 0.3326, 0.4992, 0.0564], ["Ga", 0.5024, 0.8348, 0.0547], ["Ga", 0.5, 0.332, 0.0566], ["Ga", 0.6662, 0.6677, 0.0562], ["Ga", 0.8336, 0.0001, 0.0552], ["Ga", 0.6663, 0.1646, 0.0547], ["Ga", 0.833, 0.4987, 0.0561], ["Ga", 0.0014, 0.8358, 0.0567], ["Ga", 0.0011, 0.3337, 0.0556], ["N", 0.0, 0.5, 0.0696], ["N", 0.1667, 0.8333, 0.0696], ["N", 0.0, 0.0, 0.0696], ["N", 0.1667, 0.3333, 0.0696], ["N", 0.3333, 0.6667, 0.0696], ["N", 0.3333, 0.1667, 0.0696], ["N", 0.5, 0.5, 0.0696], ["N", 0.6667, 0.8333, 0.0696], ["N", 0.5, 0.0, 0.0696], ["N", 0.6667, 0.3333, 0.0696], ["N", 0.8333, 0.6667, 0.0696], ["N", 0.8333, 0.1667, 0.0696], ["Ga", 0.0, 0.5, 0.1116], ["Ga", 0.1667, 0.8333, 0.1116], ["Ga", 0.0, 0.0, 0.1116], ["Ga", 0.1667, 0.3333, 0.1116], ["Ga", 0.3333, 0.6667, 0.1116], ["Ga", 0.3333, 0.1667, 0.1116], ["Ga", 0.5, 0.5, 0.1116], ["Ga", 0.6667, 0.8333, 0.1116], ["Ga", 0.5, 0.0, 0.1116], ["Ga", 0.6667, 0.3333, 0.1116], ["Ga", 0.8333, 0.6667, 0.1116], ["Ga", 0.8333, 0.1667, 0.1116], ["N", 0.1667, 0.6667, 0.1254], ["N", 0.3333, 1.0, 0.1254], ["N", 0.1667, 0.1667, 0.1254], ["N", 0.3333, 0.5, 0.1254], ["N", 0.5, 0.8333, 0.1254], ["N", 0.5, 0.3333, 0.1254], ["N", 0.6667, 0.6667, 0.1254], ["N", 0.8333, 1.0, 0.1254], ["N", 0.6667, 0.1667, 0.1254], ["N", 0.8333, 0.5, 0.1254], ["N", 0.0, 0.8333, 0.1254], ["N", 1.0, 0.3333, 0.1254], ["Ga", 0.1667, 0.6667, 0.1674], ["Ga", 0.3333, 1.0, 0.1674], ["Ga", 0.1667, 0.1667, 0.1674], ["Ga", 0.3333, 0.5, 0.1674], ["Ga", 0.5, 0.8333, 0.1674], ["Ga", 0.5, 0.3333, 0.1674], ["Ga", 0.6667, 0.6667, 0.1674], ["Ga", 0.8333, 1.0, 0.1674], ["Ga", 0.6667, 0.1667, 0.1674], ["Ga", 0.8333, 0.5, 0.1674], ["Ga", 0.0, 0.8333, 0.1674], ["Ga", 1.0, 0.3333, 0.1674], ["N", 0.0, 0.5, 0.1812], ["N", 0.1667, 0.8333, 0.1812], ["N", 0.0, 0.0, 0.1812], ["N", 0.1667, 0.3333, 0.1812], ["N", 0.3333, 0.6667, 0.1812], ["N", 0.3333, 0.1667, 0.1812], ["N", 0.5, 0.5, 0.1812], ["N", 0.6667, 0.8333, 0.1812], ["N", 0.5, 0.0, 0.1812], ["N", 0.6667, 0.3333, 0.1812], ["N", 0.8333, 0.6667, 0.1812], ["N", 0.8333, 0.1667, 0.1812], ["Ga", 0.0, 0.5, 0.2232], ["Ga", 0.1667, 0.8333, 0.2232], ["Ga", 0.0, 0.0, 0.2232], ["Ga", 0.1667, 0.3333, 0.2232], ["Ga", 0.3333, 0.6667, 0.2232], ["Ga", 0.3333, 0.1667, 0.2232], ["Ga", 0.5, 0.5, 0.2232], ["Ga", 0.6667, 0.8333, 0.2232], ["Ga", 0.5, 0.0, 0.2232], ["Ga", 0.6667, 0.3333, 0.2232], ["Ga", 0.8333, 0.6667, 0.2232], ["Ga", 0.8333, 0.1667, 0.2232], ["N", 0.1667, 0.6667, 0.237], ["N", 0.3333, 1.0, 0.237], ["N", 0.1667, 0.1667, 0.237], ["N", 0.3333, 0.5, 0.237], ["N", 0.5, 0.8333, 0.237], ["N", 0.5, 0.3333, 0.237], ["N", 0.6667, 0.6667, 0.237], ["N", 0.8333, 1.0, 0.237], ["N", 0.6667, 0.1667, 0.237], ["N", 0.8333, 0.5, 0.237], ["N", 0.0, 0.8333, 0.237], ["N", 1.0, 0.3333, 0.237], ["H", 0.3333, 1.0, 0.2589], ["H", 0.1667, 0.1667, 0.2589], ["H", 0.3333, 0.5, 0.2589], ["H", 0.5, 0.8333, 0.2589], ["H", 0.6667, 0.6667, 0.2589], ["H", 0.6667, 0.1667, 0.2589], ["H", 0.8333, 0.5, 0.2589], ["H", 0.0, 0.8333, 0.2589], ["H", 1.0, 0.3333, 0.2589], ["O", 0.4971, 0.1297, 0.9193], ["O", 0.705, 0.614, 0.9319], ["O", 0.5775, 0.3072, 0.7484], ["Si", 0.0253, 0.6117, 0.8142], ["Nb", 0.7173, 0.8908, 0.7311], ["Si", 0.3899, 0.9602, 0.9275], ["O", 0.7995, 0.4834, 0.685], ["O", 0.4326, 0.0371, 0.7401], ["Si", 0.2185, 0.2426, 0.6593], ["O", 0.1637, 0.8272, 0.64], ["O", 0.2406, 0.2016, 0.8481], ["O", 0.935, 0.591, 0.7851], ["Nb", 0.1772, 0.4602, 0.7914], ["Nb", 0.6545, 0.2745, 0.8891], ["O", 0.1928, 0.7221, 0.8126], ["O", 0.0222, 0.0335, 0.8138], ["O", 0.5335, 0.5099, 0.6406], ["Si", 0.4314, 0.5867, 0.7447], ["O", 0.3212, 0.5917, 0.7668], ["O", 0.3567, 0.1683, 0.9613], ["O", 0.0507, 0.0526, 0.9616], ["O", 0.0383, 0.6798, 0.9118], ["O", 0.9689, 0.9554, 0.6404], ["O", 0.7126, 0.172, 0.7699], ["Si", 0.1735, 0.2577, 0.8723], ["O", 0.0313, 0.2105, 0.7229], ["O", 0.9767, 0.319, 0.9091], ["Nb", 0.998, 0.4988, 0.9224], ["Nb", 0.814, 0.8315, 0.6614], ["Nb", 0.1953, 0.8412, 0.6782], ["O", 0.3241, 0.1998, 0.6423], ["O", 0.8142, 0.6733, 0.6426], ["O", 0.6042, 0.316, 0.858], ["O", 0.9686, 0.6838, 0.8369], ["O", 0.4213, 0.5304, 0.9212], ["O", 0.9001, 0.1858, 0.9622], ["Si", 0.541, 0.501, 0.9334], ["Si", 0.3085, 0.9775, 0.7626], ["Nb", 0.8455, 0.3504, 0.6707], ["O", 0.8685, 0.9613, 0.6972], ["O", 0.6365, 0.1902, 0.6885], ["O", 0.1908, 0.3667, 0.9575], ["Si", 0.6607, 0.7822, 0.8695], ["O", 0.1356, 0.12, 0.6829], ["Nb", 0.0275, 0.1708, 0.9376], ["O", 0.4361, 0.4441, 0.7489], ["O", 0.3355, 0.6797, 0.8655], ["O", 0.8813, 0.7185, 0.7446], ["O", 0.5394, 0.6257, 0.8592], ["O", 0.1918, 0.552, 0.9207], ["O", 0.6603, 0.3412, 0.643], ["O", 0.4284, 0.8829, 0.903], ["O", 0.2468, 0.7177, 0.6896], ["Si", 0.0336, 0.8336, 0.7326], ["O", 0.0619, 0.4158, 0.7552], ["O", 0.4317, 0.9434, 0.9597], ["O", 0.1176, 0.2638, 0.6376], ["Si", 0.777, 0.7844, 0.9303], ["O", 0.0371, 0.4693, 0.815], ["O", 0.3716, 0.9508, 0.7919], ["O", 0.667, 0.5286, 0.7787], ["O", 0.8533, 0.7722, 0.7967], ["O", 0.8835, 0.0665, 0.9093], ["Si", 0.8957, 0.1864, 0.887], ["O", 0.3822, 0.5997, 0.7121], ["Si", 0.3706, 0.5622, 0.854], ["O", 0.3861, 0.9246, 0.8483], ["Si", 0.5237, 0.3897, 0.7684], ["Nb", 0.6469, 0.5079, 0.6704], ["O", 0.527, 0.3585, 0.9185], ["O", 0.8272, 0.9786, 0.7586], ["O", 0.3199, 0.5274, 0.8209], ["O", 0.8417, 0.293, 0.7169], ["O", 0.0659, 0.4293, 0.6944], ["O", 0.1634, 0.2091, 0.9057], ["Si", 0.2935, 0.5226, 0.9405], ["Si", 0.001, 0.3387, 0.7255], ["O", 0.3082, 0.6135, 0.6438], ["O", 0.7483, 0.8371, 0.9606], ["O", 0.8111, 0.8328, 0.8541], ["O", 0.8143, 0.4281, 0.9029], ["O", 0.6357, 0.9929, 0.7228], ["Nb", 0.2617, 0.5437, 0.6807], ["O", 0.2317, 0.9322, 0.9229], ["O", 0.5076, 0.3424, 0.6864], ["O", 0.0696, 0.7788, 0.9648], ["O", 0.3638, 0.645, 0.9636], ["O", 0.6781, 0.8417, 0.6418], ["O", 0.0599, 0.991, 0.7327], ["O", 0.9731, 0.4814, 0.6441], ["O", 0.1626, 0.2853, 0.7924], ["Si", 0.4997, 0.2435, 0.9442], ["O", 0.4231, 0.3078, 0.7961], ["O", 0.028, 0.7965, 0.6982], ["O", 0.819, 0.2046, 0.6451], ["O", 0.5962, 0.8829, 0.8622], ["O", 0.6921, 0.6795, 0.6897], ["Nb", 0.9571, 0.8587, 0.8289], ["O", 0.331, 0.0227, 0.687], ["Si", 0.8274, 0.6431, 0.7759], ["Si", 0.4374, 0.8447, 0.8699], ["Nb", 0.4905, 0.1726, 0.6674], ["O", 0.2738, 0.4244, 0.8723], ["O", 0.2441, 0.0739, 0.774], ["Nb", 0.2305, 0.1674, 0.8071], ["O", 0.7495, 0.175, 0.8776], ["O", 0.2899, 0.3882, 0.6773], ["O", 0.4839, 0.0518, 0.6387], ["O", 0.6417, 0.2958, 0.9618], ["O", 0.5842, 0.719, 0.7487], ["O", 0.6912, 0.7974, 0.9035], ["O", 0.1796, 0.9495, 0.8265], ["Nb", 0.636, 0.1713, 0.7383], ["Si", 0.0715, 0.8154, 0.9312], ["O", 0.0109, 0.21, 0.8625], ["Si", 0.2833, 0.8864, 0.8209], ["Si", 0.0283, 0.0774, 0.7092], ["O", 0.5, 0.4557, 0.9659], ["O", 0.9711, 0.483, 0.9607], ["O", 0.168, 0.8405, 0.7484], ["O", 0.9434, 0.8445, 0.9237]]}, "definitions": "The barrier for holes is the channel's valence edge less the insulator's, and that for electrons is the insulator's conduction edge less the channel's. By our own rule, the glass's valence edge passes over one filled level for every 20 anions, which in oxides usually puts it 0.2 to 0.7 eV under the highest, and with nitrogen can put it further. Its conduction edge passes over up to as many empty levels that are spread over fewer than ten atoms.", "run_times": ["r²SCAN and HSE06 on the channel's crystal (4 atoms): 11 s on 16 vCPUs (Intel Xeon).", "melt, quench and vibrations of the glass with PET-MAD, 6 runs (112 atoms): 2,250 to 2,415 s each on 4 vCPUs (AMD EPYC).", "r²SCAN relaxation of the glass in the DFT code, 6 runs (112 atoms): 151 to 645 s each on 16 vCPUs (AMD EPYC, Intel Xeon).", "levels of the glass in the DFT code, once with HSE06 and twice with dielectric-dependent PBE0, 6 runs (112 atoms): 336 to 1,456 s each on 16 vCPUs (AMD EPYC, Intel Xeon).", "melt and quench of the insulator on the channel with PET-MAD, 10 runs (289 atoms): 721 to 1,954 s each on 16 vCPUs (AMD EPYC, Intel Xeon).", "r²SCAN relaxation of the stack in the DFT code, 10 runs (379 atoms): 291 to 763 s each on 16 vCPUs (AMD EPYC, Intel Xeon)."]}